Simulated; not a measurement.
{"formula": "Ge7Si9", "space_group": "P1", "property": "Bader charges", "method": {"name": "r²SCAN, with Bader's analysis of the density", "program": "our DFT code", "known_error": "In our tests on over 100 crystals, our DFT code's and VASP's mean charges of an element differed by 0.01 e in the median, and by about 0.3 e at most, in perchlorates, where our DFT code's match a calculation with all the electrons."}, "notes": ["Sites are numbered by element in the order of the structure's list, and are given only where an element's atoms differ by 0.05 e or more.", "A Bader charge is not an oxidation state: in a salt it's usually smaller, and in an alloy it also counts how the atoms share the space.", "Our own script averages the atoms' charges, and gives any maximum of the density on a bond between two like atoms of a non-metal or metalloid to those atoms."], "structure": {"cell": {"a": 7.828, "b": 7.829, "c": 11.069, "alpha": 89.99, "beta": 90, "gamma": 90}, "sites": [["Ge", "1a", 0, 0, 0], ["Ge", "1a", 0.0006, 0.0043, 0.5034], ["Ge", "1a", 0.0023, 0.7458, 0.6272], ["Ge", "1a", 0.2457, 0.7484, 0.2486], ["Ge", "1a", 0.2487, 0.4961, 0.377], ["Ge", "1a", 0.2521, 0.0038, 0.3738], ["Ge", "1a", 0.4963, 0.2509, 0.6256], ["Ge", "1a", 0.4981, 0.0045, 0.9979], ["Ge", "1a", 0.4991, 0.7458, 0.122], ["Ge", "1a", 0.7452, 0.7487, 0.7531], ["Ge", "1a", 0.7463, 0.0005, 0.3769], ["Ge", "1a", 0.7481, 0.2548, 0.2487], ["Ge", "1a", 0.7524, 0.2514, 0.7525], ["Ge", "1a", 0.7525, 0.7451, 0.2507], ["Si", "1a", 0.0004, 0.4999, 0.9997], ["Si", "1a", 0.002, 0.2535, 0.1246], ["Si", "1a", 0.0018, 0.2542, 0.6276], ["Si", "1a", 0.2462, 0.2519, 0.7518], ["Si", "1a", 0.2485, 0.0005, 0.8713], ["Si", "1a", 0.2491, 0.4995, 0.8754], ["Si", "1a", 0.2499, 0.2517, 0.2468], ["Si", "1a", 0.2525, 0.7482, 0.7522], ["Si", "1a", 0.4959, 0.2542, 0.124], ["Si", "1a", 0.4958, 0.749, 0.6252], ["Si", "1a", 0.4977, 0.4958, 0.9977], ["Si", "1a", 0.4976, 0.9974, 0.5027], ["Si", "1a", 0.5007, 0.5025, 0.5011], ["Si", "1a", 0.749, 0.4989, 0.8796], ["Si", "1a", 0.7496, 0.001, 0.8756], ["Si", "1a", 0.7494, 0.4993, 0.3797], ["Si", "1a", 0.9974, 0.496, 0.5017], ["Si", "1a", 0.9991, 0.7463, 0.1227]], "relaxed_in": "r²SCAN", "starting_structure": "a calculated one from the Open Quantum Materials Database"}, "values": {"mean_charges_e": {"Ge": -0.21, "Si": 0.16}, "charges_of_unlike_sites_e": {"Ge1": -0.35, "Ge2": -0.1, "Ge3": -0.19, "Ge4": -0.1, "Ge5": -0.28, "Ge6": -0.19, "Ge7": -0.27, "Ge8": -0.27, "Ge9": -0.1, "Ge10": -0.27, "Ge11": -0.09, "Ge12": -0.26, "Ge13": -0.29, "Ge14": -0.19, "Si1": 0.03, "Si2": 0.16, "Si3": 0.19, "Si4": 0.1, "Si5": 0.17, "Si6": 0.01, "Si7": 0.19, "Si8": 0.1, "Si9": 0.17, "Si10": 0.1, "Si11": 0.11, "Si12": 0.27, "Si13": 0.18, "Si14": 0.17, "Si15": 0.37, "Si16": 0.19, "Si17": 0.18, "Si18": 0.27}, "mean_basin_volumes_Å3": {"Ge": 22.8, "Si": 20.0}}, "ground_state": {"method": "r²SCAN", "program": "our DFT code", "energy_above_hull_meV_per_atom": 9, "magnetic_order": "none"}, "notes_on_the_results": {"notes": ["The remaining notes are on the crystal's structure and ground state.", "At its size, the gap in r²SCAN is typically 20 to 40% too narrow, by our tests, and can be under half the real one."]}, "run_times": {"this_property": ["Our DFT code, r²SCAN single point with Bader charges (32 atoms, 64 k-points): 50 s on 16 vCPUs (AMD EPYC)."]}}